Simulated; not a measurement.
{"step": "Nb(N(CH3)2)2* → Nb(CH3NCH2)(N(CH3)2)* + H*", "face": "NbSi₂(10-12)", "about": "Part of a network of reactions for the thermal atomic layer deposition of NbSi2 on itself. The slab was cut from the crystal at rev-vdW-DF2's lattice (a = 4.810, c = 6.607 Å), and is 7.6 Å thick, with its lowest 52% of atoms held and Si outermost. In rev-vdW-DF2 it had the lowest surface energy, by only 1 to 3%, of 24 endings of 6 low-index faces that aren't polar, each in its smallest cell, at chemical potentials midway between those of the film's equilibria with its two neighbouring solids. In rev-vdW-DF2's tests of this slab with Cl, CO and an adatom, a finer k-mesh than the energies' moved an energy of adsorption by up to 0.006 eV (0.5%), a wider cell (where the site was the same) by 0.01 eV (1.0%), and more held layers by 0.03 eV (2.5%), where the percentages are of those energies' mean size.", "method": "Plane-wave PAW DFT in our DFT code. rev-vdW-DF2 made the structures and vibrations, from starts that learned potentials proposed, and r²SCAN+rVV10, optB88-vdW and RPBE are single points on those structures. optB88-vdW is close kin to rev-vdW-DF2, so their agreement shows little, and RPBE has no dispersion, so it binds large fragments too weakly. A star marks what is adsorbed. Each fragment is alone in its cell on a clean face, where a film that grows is crowded and rough. Energies are electronic, with no zero-point energy unless they say so. The slab is Nb27Si60, with its lowest 45 atoms held, in a cell of 1.53 nm² by 25 Å, with a dipole correction. Its k-mesh is 2×2 shifted for structures and 3×3 shifted for energies, which are extrapolated from a Gaussian smearing of 0.2 eV. Each energy had a search for lower electronic states. rev-vdW-DF2's also tested for a magnet, and the other methods have spin only where it found one. Wavenumbers are with the slab held still, so by the reduced mass the stretch of a bond to one of its atoms is too low, by up to about half where that atom is much the lighter. Reactants and products are each at their lowest found, and apart, from runs that aren't among those timed here. Atoms count as bonded within 1.22 times the sum of their covalent radii plus 0.1 Å, and hollows of different stacking aren't told apart.", "search": "The learned potential PET-MAD began 18 scans and 40 guesses with the bonds half made, and refined the lowest, which it also tried at 24 other places. Another learned potential climbed from 32 copies of the lowest tops. DFT tried 3 of the lowest paths, and a lower one may exist. Moves between sites and conformers are taken to be faster than the step. One calculator jumped between all these structures, which is the likely cause of any warning on its trajectory's energy.", "known_errors": ["Against 15 barriers of small molecules on Ru, Rh, Ir and NiAl, derived from measurements (three are those of functionals that match molecular beams, one of them RPBE), the mean absolute error was 0.41 eV (46% of the mean size) in rev-vdW-DF2, 0.50 (55%) in r²SCAN+rVV10, 0.35 (39%) in optB88-vdW and 0.16 (18%) in RPBE. On average rev-vdW-DF2 put the 7 from the gas 0.56 eV (77%) too low, the 5 splittings on the surface 0.29 eV (31%) too low and the 3 recombinations 0.28 eV (22%) too high. In rev-vdW-DF2, 29 differences between them of over 0.2 eV (0.87 on average) were 58% off, and 86% had the right sign. So rev-vdW-DF2 missed our pass mark (0.2 eV and 25%, with differences under 50% off and 85% right in sign). RPBE met it. Trends between faces are barely tested. No measured case had a halogen, a precursor or a large ligand, or was on Mo or a silicide.", "In all 26 whole reactions that were checked against tabulated enthalpies (of metal halides, carbonyls and RuO₄), all four methods put the way from the gaseous precursor to the film too far uphill, by a mean 1.6 to 1.9 eV a molecule (47% to 57% of the mean size). Their spread doesn't show this error, and how it's shared among the steps is unknown.", "A random 162 steps were searched again on PET-MAD alone, about three times as hard and from another seed. In rev-vdW-DF2 its top was over 0.1 eV lower (about 14% of a typical barrier) in 24, and that much higher in 11. Only 10 of the lower ones were converged saddles that lead to the products, and those were at most 0.5 eV lower.", "As a test of the program alone, VASP made r²SCAN+rVV10 single points on the same structures for 1099 steps of smaller fragments without spin. Its barriers differed from our DFT code's by a mean 0.004 eV (0.6% of their mean size), and by at most 0.03."], "outcome": "The top is a saddle that was converged on DFT's forces, with a negative curvature along its mode. DFT relaxations from its two sides gave the structures before and after it. Those could stop at 0.05 eV/Å, so either may be a shelf and no true minimum.", "top_above_the_reactants_eV": {"rev-vdW-DF2": 1.17, "r²SCAN+rVV10": 1.19, "optB88-vdW": 1.25, "RPBE": 1.16, "range": "0.09 eV, 8% of their mean size (0.08 eV without RPBE)"}, "reaction_energy_eV": {"rev-vdW-DF2": -0.1, "r²SCAN+rVV10": -0.18, "optB88-vdW": -0.04, "RPBE": 0.11, "range": "0.29 eV, 270% of their mean size (0.14 eV without RPBE)", "signs": "differ, but only by RPBE's"}, "rates": {"about": "By transition-state theory, at kT/h over the highest in free energy of the top and the two sides, with no tunnelling, diffusion or count of equivalent paths. Where two fragments meet, a constant is per site, and is to be multiplied by both coverages. The adsorbate's atoms vibrate harmonically on a rigid slab, with imaginary modes and those under 50 cm⁻¹ raised to that, which understates the entropy of what is loosely bound.", "°C": [200, 300, 400], "forward": {"rev-vdW-DF2_zero_point_change_to_the_top_eV": -0.21, "rev-vdW-DF2_prefactor_over_the_top_at_300_°C_per_s": "3.8e+13", "log10_rate_constant_per_s": {"rev-vdW-DF2": [3.2, 5.1, 6.4], "r²SCAN+rVV10": [3.1, 5.0, 6.3], "optB88-vdW": [2.3, 4.4, 5.8], "RPBE": [3.3, 5.2, 6.5], "range": [1.0, 0.8, 0.7], "range_without_RPBE": [0.9, 0.7, 0.6]}}, "backward": {"rev-vdW-DF2_zero_point_change_to_the_top_eV": -0.05, "rev-vdW-DF2_prefactor_over_the_top_at_300_°C_per_s": "1.1e+14", "log10_rate_constant_per_s": {"rev-vdW-DF2": [1.0, 3.3, 5.0], "r²SCAN+rVV10": [-0.1, 2.5, 4.2], "optB88-vdW": [0.7, 3.1, 4.8], "RPBE": [3.2, 5.2, 6.6], "range": [3.3, 2.7, 2.4], "range_without_RPBE": [1.1, 0.8, 0.8]}}}, "in_rev-vdW-DF2": {"apart": {"Nb(N(CH3)2)2*": "Nb to 2 Nb and 5 Si; N to 1 Si (×2)", "Nb(CH3NCH2)(N(CH3)2)*": "Nb to 2 Nb and 4 Si; C to 1 Si; N to 1 Nb; N to 1 Si", "H*": "H to 1 Nb and 1 Si"}, "along_the_path": {"before": {"eV_against_the_top_on_the_structures_mesh": -1.17, "parting_C7–H10_Å": 1.1, "bonded": "Nb to 2 Nb and 5 Si; N to 1 Si"}, "top": {"eV_against_the_top_on_the_structures_mesh": 0.0, "parting_C7–H10_Å": 1.49, "bonded": "Nb to 2 Nb and 5 Si; N to 1 Si; C to 1 Nb; H to 1 Nb and 1 Si"}, "after": {"eV_against_the_top_on_the_structures_mesh": -0.62, "parting_C7–H10_Å": 2.51, "bonded": "Nb to 2 Nb and 5 Si; N to 1 Si; C to 1 Nb; H to 1 Nb and 1 Si"}}, "at_the_top": {"bonds_to_the_slab_Å": {"Nb1–Si(s)": [2.57, 2.64, 2.7, 2.72, 3.15], "Nb1–Nb(s)": [3.22, 3.29], "N6–Si(s)": [1.82], "C7–Nb(s)": [2.56], "H10–Si(s)": [1.88], "H10–Nb(s)": [1.91]}, "own_bonds_Å": {"Nb1–N6": 2.29, "C2–N6": 1.48, "N6–C7": 1.5, "Nb1–N15": 2.0, "C11–N15": 1.46, "N15–C16": 1.45}, "bader_charge_e": -0.19, "bader_charges_e": {"Nb1": 1.32, "C2": 0.28, "N6": -1.38, "C7": 0.03, "C11": 0.32, "N15": -1.1, "C16": 0.35}, "work_function_eV": {"clean": 4.98, "with_it": 3.88}, "d_band_centre_of_the_bonded_atoms_when_clean_eV": 0.64, "largest_move_of_a_slab_atom_Å": 0.23, "wavenumbers_cm-1": "1000i 30 45 66 100 129 140 155 169 173 194 206 241 258 273 299 326 373 429 519 529 575 833 890 917 1020 1030 1048 1094 1098 1100 1139 1177 1205 1226 1376 1383 1404 1407 1414 1427 1430 1431 1440 1449 1598 2847 2861 2874 2912 2913 2919 2935 2940 2982 3005 3017", "structure_Å": "Nb1 0.00 0.00 1.01; C2 -0.23 -2.76 2.71; H3 -0.77 -3.70 2.92; H4 -0.25 -2.11 3.60; H5 0.81 -3.00 2.45; N6 -0.86 -2.05 1.57; C7 -2.29 -1.68 1.76; H8 -2.39 -0.86 2.49; H9 -2.84 -2.56 2.16; H10 -3.51 -1.50 0.93; C11 1.52 0.29 3.47; H12 1.37 -0.17 4.47; H13 2.19 1.16 3.58; H14 2.04 -0.46 2.84; N15 0.24 0.68 2.88; C16 -0.46 1.66 3.67; H17 0.14 2.59 3.78; H18 -1.42 1.93 3.20; H19 -0.67 1.28 4.69; Si(s) -0.20 0.14 -1.61; Nb(s) -2.63 -0.85 -0.64; Nb(s) 0.57 2.70 -0.77; Si(s) 1.63 -1.45 -0.62; Si(s) -0.94 -2.80 -0.10; Si(s) 2.30 0.95 -0.02; Si(s) -1.78 1.60 0.06; Si(s) -5.01 -2.04 -0.06"}}, "run_times": ["a search for a fragment's poses with the learned potential PET-MAD (106 atoms): 1,323 s on 16 vCPUs (Intel Xeon).", "a search for a step's saddles with the learned potential PET-MAD (106 atoms): 1,256 s on 16 vCPUs (AMD EPYC).", "rev-vdW-DF2 search for a saddle and its ends in our DFT code, with the learned potential PET-MAD choosing the steps, 2 runs (106 atoms): 823 to 937 s each on 16 vCPUs (AMD EPYC, Intel Xeon).", "rev-vdW-DF2 relaxation of a slab in our DFT code (87 atoms): 33 s on 16 vCPUs (AMD EPYC).", "rev-vdW-DF2 single point on a slab in our DFT code, with a search for lower electronic states, 3 runs (87 to 106 atoms): 16 to 394 s each on 16 vCPUs (AMD EPYC).", "r²SCAN+rVV10 single point on a slab in our DFT code, with a search for lower electronic states, 2 runs (87 to 106 atoms): 89 to 163 s each on 16 vCPUs (AMD EPYC).", "optB88-vdW single point on a slab in our DFT code, with a search for lower electronic states, 2 runs (87 to 106 atoms): 48 to 52 s each on 16 vCPUs (AMD EPYC).", "RPBE single point on a slab in our DFT code, with a search for lower electronic states, 2 runs (87 to 106 atoms): 24 to 54 s each on 16 vCPUs (AMD EPYC, Intel Xeon).", "searches for saddles and their ends with a learned potential, and not DFT (106 atoms): 19 s on one shared H100.", "rev-vdW-DF2 force constants of an adsorbate by finite differences in our DFT code, 4 runs (106 atoms): 478 to 654 s each on 16 vCPUs (AMD EPYC, Intel Xeon)."]}